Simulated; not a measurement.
{"formula": "Ti6PdZn", "space_group": "Pm-3", "property": "magnetic ground state among collinear orders", "method": {"name": "r²SCAN", "program": "dft", "known_error": "On metals with no moment on V to Ni or in an f shell in our tests, it told rightly whether a magnet has a net moment or is an antiferromagnet in 4 of 7, gave moments to 7 of 18 that have no magnetic order, and made weak magnets' moments several times too large. Its competing phases and elements may have used any of our builds. Put on one zero, their energies agreed within 0.13 meV per atom in nine of ten, but about one magnetic run in fifty ended in another state."}, "notes": ["The moments are spins alone, and a site's is that within a sphere whose radius is about 0.4 of its atom's shortest bond."], "caution": "Some of these results are doubtful; see the notes after them.", "structure": {"cell": {"a": 5.05}, "sites": [["Ti", "6f", 0.2526, 0, 0.5], ["Pd", "1a", 0, 0, 0], ["Zn", "1b", 0.5, 0.5, 0.5]], "relaxed_in": "r²SCAN", "starting_structure": "a calculated one from the Open Quantum Materials Database"}, "values": {"magnetic_order": "antiferromagnetic", "kind_of_order_is_decided_in_this_method": true, "net_moment_μB_per_formula_unit": 0.0, "site_moments_μB": {"Ti": [0.4, -0.4]}, "list_of_orders": [{"order": "the ground state's order (spins opposed in none of the Ti–Ti pairs at 2.50 Å, all at 2.55 Å and half at 3.09 Å)", "energy_meV_per_magnetic_atom": -5.2}, {"order": "parallel spins", "energy_meV_per_magnetic_atom": 0}, {"order": "spins opposed in none of the Ti–Ti pairs at 2.50 Å, 1/3 at 2.55 Å and 2/3 at 3.09 Å", "energy_meV_per_magnetic_atom": 1.7}, {"order": "spins opposed in half of the Ti–Ti pairs at 2.50 Å, half at 2.55 Å and all at 3.09 Å (0.4 μB on only 2/3 of the Ti)", "energy_meV_per_magnetic_atom": 2.9}, {"order": "spins opposed in all of the Ti–Ti pairs at 2.50 Å, none at 2.55 Å and half at 3.09 Å (0.2 μB on Ti)", "energy_meV_per_magnetic_atom": 10.2}]}, "ground_state": {"method": "r²SCAN", "program": "dft", "energy_above_hull_meV_per_atom": 10}, "notes_on_the_results": {"notes": ["By their coarse meshes of k-points, the list's energies can be several meV off.", "Spins are parallel out to 2.50 Å, and opposed in all of the Ti–Ti pairs at 2.55 Å and in half at 3.09 Å. The spins form (111) layers 1.5 Å apart, two up and two down. DFT often gives a metal weak moments that the real one lacks, so this one's may not be real.", "This is the lowest state found from 13 collinear starts. The list's distances and energies, per Ti, are from rougher runs with fewer k-points, on the structure relaxed from parallel spins. With the two compared states relaxed and with the full k-points, this state lies 6.2 meV per Ti below parallel spins. The list leaves out further states, from +4.6 up.", "In its magnetic order, a distortion strains the crystal by up to 0.3% and shifts atoms by up to 0.02 Å, which is averaged out in the structure that is given."]}}